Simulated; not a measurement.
{"material": "amorphous SiO₂/largely crystalline HfO₂ with an oxide layer of 50% Sc and 50% Y", "family": "dipole layers between amorphous silica and largely crystalline hafnia", "design": {"dopant": "Y", "codopant": "Sc", "share": 50}, "added_cations_1e14_per_cm2": {"Sc": 3.63, "Y": 3.63}, "method": "Learned potentials made this structure. NEP89 quenched the two films, and PET-MAD relaxed them, and then, with every mass set to 25 u, melted the middle of the stack at 5000 K, held it at 3200 K for 4.5 ps, cooled it to 1400 K in 9 ps and then to 100 K, and relaxed it. r²SCAN at 500 eV (PAW, Γ point, dipole correction) then relaxed it for up to 12 steps, towards 0.12 eV/Å. Atoms tagged 0 stayed where the potentials put them, and those tagged 2 moved as one body. The undoped stacks' and crystalline oxides' values were calculated beforehand in the DFT code, with the same PAW files. A threshold shift is the vacuum step of a blank, which is the same stack with a layer of HfO₂, less this stack's.", "check_against_measurements": "This method missed its check: for six elements, differences between mean shifts were 0.32 V off, where 0.25 was allowed and predicting no change gives 0.44. That supports a large change's direction, and not its size. The other quantities are unchecked. Measured with Sc alone, in other stacks: −0.05 V for a whole film of its oxide, with fixed charge taken out (Adachi et al., ECS Transactions 11(4), 157, 2007). Measured with Y alone, in other stacks: −0.14 V for 0.1 nm of its oxide, and −0.22 V for 0.7 nm (Zheng et al., IEEE Transactions on Electron Devices, 2022).", "limits": "There is no silicon channel, gate metal or fixed charge, and the layer was put at the interface by hand. The potentials have no explicit long-range electrostatics. PET-MAD's energies favour large dipoles more than r²SCAN's do, so it probably exaggerates differences between layers. The slab's free faces can set its gap. The melt's height is fixed by an assumed volume for each oxide, which the added thickness mostly repeats.", "note": "This is one small glass. Its step scatters from glass to glass by 0.6 to 1.2 V, depending on the layer, so only the mean of many is a prediction. A state's shares are as the DFT code divides it among the atoms, and another division would give other shares.", "zero_of_the_shifts": "The blank only adds HfO₂ to HfO₂, which should shift nothing, yet its vacuum step lies 0.26 ± 0.05 V from that of the stack with no layer, for an unknown cause. So the zero of these shifts is unsure by about that much, and those from the blank were mostly more negative than the measured ones.", "threshold_shift_of_all_cells_V": {"mean": -0.287, "standard_error": 0.081, "cells": 128, "mean_from_the_stack_with_no_layer": -0.023}, "r2SCAN": {"vacuum_step_hafnia_less_silica_eV": 0.458, "slab_gap_eV": 3.907, "highest_filled_state_shares": {"Si": 0.0, "O": 0.94, "Hf": 0.04, "Sc": 0.02, "Y": 0.0}, "lowest_empty_state_shares": {"Si": 0.29, "O": 0.68, "Hf": 0.0, "Sc": 0.0, "Y": 0.02}, "threshold_shift_V": -1.998, "largest_force_left_eV_per_angstrom": 1.063, "dopants": {"Sc": {"effective_coordination_number": 5.51, "oxygen_bond_angstrom": 2.118, "share_of_its_oxygens_on_Si": 0.4, "share_of_its_oxygens_on_Hf": 0.8}, "Y": {"effective_coordination_number": 5.28, "oxygen_bond_angstrom": 2.258, "share_of_its_oxygens_on_Si": 0.58, "share_of_its_oxygens_on_Hf": 0.53}}, "Si_O_Si_bridges": 41, "oxygens_on_one_Si": 15, "O_O_bonds": 0}, "structure_from_the_learned_potentials": {"cell_angstrom": [10.5, 10.5, 29.0], "elements": "Si O Si O O O O Si Si Si O Si Si O O O O O Si O O O Si Si O O Si O O Si Si O Si O O O O O Si O O Si O O O O O Si Si O O O O Si Si O O O O O O Si Si O O O O Si O Si O O O Hf Hf O Hf Hf O Hf Hf O O O O O O O O O Hf Hf Hf O O O O O O O Hf Hf Hf Hf O O O O Hf O O O Hf O O Hf O O O O O Hf O O O O O Hf O O O O Hf O Hf Hf Hf Hf O O O O O Hf Sc O Sc O Y Y O Sc Y Sc O O O Y O O O O O O", "tags": "11111001000011011001110101010110000100111000010100101100000111001011101122211121121121111122211112121112121211111212221211212212111211111211122111111111111111111111", "positions_angstrom": [[5.775, 8.387, 12.007], [3.512, 1.23, 12.532], [0.843, 5.5, 9.771], [4.941, 1.828, 14.604], [6.817, 1.786, 12.132], [4.228, 0.771, 6.065], [3.615, 0.023, 8.42], [6.658, 6.594, 9.934], [8.544, 1.323, 6.181], [1.654, 8.799, 6.686], [7.317, 7.693, 6.163], [6.32, 3.353, 6.218], [0.673, 7.352, 14.731], [6.777, 3.507, 10.162], [10.498, 6.438, 8.607], [6.327, 8.112, 10.491], [10.435, 5.11, 11.019], [3.289, 8.769, 6.516], [4.272, 9.977, 7.035], [5.661, 10.027, 11.94], [0.41, 2.458, 11.376], [9.755, 7.21, 14.019], [1.027, 1.058, 5.897], [5.584, 2.921, 9.254], [3.034, 5.487, 8.082], [7.237, 0.359, 9.88], [7.544, 6.204, 6.805], [1.947, 7.252, 13.655], [8.376, 9.32, 8.046], [3.454, 1.262, 14.14], [7.072, 3.428, 11.79], [3.107, 3.1, 7.192], [0.102, 6.146, 7.027], [7.594, 2.522, 5.633], [7.888, 10.376, 5.766], [7.571, 5.965, 11.058], [9.104, 5.886, 6.498], [1.35, 9.315, 8.227], [10.24, 3.829, 12.036], [9.763, 0.28, 10.014], [0.1, 4.252, 13.515], [2.081, 4.222, 7.727], [1.308, 1.248, 7.502], [0.946, 4.78, 6.719], [2.177, 1.953, 5.119], [5.068, 1.598, 10.12], [8.712, 1.345, 7.826], [6.175, 0.737, 11.03], [7.343, 9.203, 6.766], [6.665, 4.953, 6.225], [6.26, 4.317, 12.819], [1.139, 9.95, 5.638], [4.13, 8.075, 15.121], [3.698, 5.462, 9.548], [8.544, 0.18, 8.95], [5.803, 9.532, 7.157], [6.145, 2.661, 7.696], [0.892, 7.412, 6.377], [7.179, 6.339, 8.384], [0.974, 6.049, 15.72], [1.273, 3.986, 9.126], [0.346, 0.804, 11.102], [2.012, 0.276, 8.614], [4.918, 3.121, 5.381], [2.348, 5.948, 10.362], [10.025, 1.533, 5.537], [1.748, 0.761, 10.136], [3.567, 7.171, 13.837], [4.197, 3.825, 9.613], [3.613, 2.255, 5.892], [5.062, 6.163, 9.827], [8.641, 3.627, 12.053], [2.026, 9.653, 22.032], [9.032, 7.982, 23.163], [0.293, 5.545, 21.554], [0.39, 6.254, 19.521], [9.047, 2.582, 20.943], [9.28, 2.408, 16.12], [9.041, 4.556, 22.06], [2.841, 9.259, 16.391], [5.393, 7.87, 19.386], [7.283, 6.737, 23.291], [7.568, 3.017, 15.018], [7.276, 1.277, 20.851], [5.53, 1.59, 22.737], [7.412, 8.026, 16.739], [7.176, 8.85, 19.397], [7.367, 6.253, 19.506], [0.364, 1.101, 16.788], [5.458, 1.878, 18.939], [3.773, 0.254, 22.57], [7.274, 0.254, 22.581], [5.529, 7.99, 23.156], [3.365, 3.877, 16.023], [2.051, 1.738, 18.994], [2.616, 7.409, 17.511], [3.826, 1.174, 20.792], [3.784, 9.176, 23.873], [9.263, 1.06, 14.623], [9.033, 1.586, 22.753], [1.997, 4.323, 14.466], [0.168, 0.337, 18.765], [3.813, 0.405, 18.852], [3.793, 5.548, 21.553], [3.742, 6.341, 19.682], [2.031, 1.59, 22.735], [8.706, 4.224, 17.397], [2.021, 7.083, 21.356], [7.34, 5.992, 17.332], [3.795, 3.676, 20.472], [0.198, 1.07, 20.732], [3.746, 9.008, 19.895], [2.039, 2.692, 20.913], [5.543, 4.562, 22.05], [9.128, 9.711, 18.114], [0.272, 0.252, 22.58], [5.523, 7.082, 21.35], [3.782, 6.735, 23.294], [0.257, 8.91, 19.816], [0.278, 9.172, 23.881], [5.144, 9.561, 17.902], [7.15, 2.825, 18.332], [7.272, 9.175, 23.881], [7.558, 1.365, 16.963], [2.042, 4.56, 22.051], [0.283, 6.731, 23.3], [7.253, 3.672, 20.266], [7.298, 5.546, 21.552], [9.288, 6.754, 17.66], [6.043, 4.241, 17.333], [0.947, 8.827, 15.479], [5.531, 9.655, 22.021], [7.178, 9.862, 17.473], [2.088, 2.142, 14.626], [0.158, 5.212, 17.507], [9.059, 7.868, 19.357], [5.511, 2.605, 21.001], [2.029, 7.985, 23.161], [9.117, 2.041, 18.909], [1.828, 4.342, 18.139], [0.284, 3.631, 20.571], [9.035, 7.079, 21.355], [9.026, 9.649, 22.035], [2.032, 7.906, 19.422], [6.22, 8.023, 15.181], [2.623, 4.005, 12.644], [7.001, 1.188, 14.501], [1.966, 9.734, 18.249], [2.894, 2.615, 11.188], [8.094, 6.04, 13.235], [6.816, 7.922, 13.168], [2.051, 2.476, 17.004], [3.728, 5.381, 17.7], [0.627, 0.267, 14.506], [6.603, 9.975, 15.396], [2.807, 10.314, 14.59], [3.363, 0.773, 16.9], [5.517, 4.073, 14.979], [5.446, 6.788, 17.682], [6.912, 5.965, 15.211], [0.429, 3.607, 16.097], [0.442, 0.072, 12.483], [4.347, 7.726, 12.483], [3.858, 5.649, 14.302]]}, "structure_after_r2SCAN": {"cell_angstrom": [10.5, 10.5, 29.0], "elements": "Si O Si O O O O Si Si Si O Si Si O O O O O Si O O O Si Si O O Si O O Si Si O Si O O O O O Si O O Si O O O O O Si Si O O O O Si Si O O O O O O Si Si O O O O Si O Si O O O Hf Hf O Hf Hf O Hf Hf O O O O O O O O O Hf Hf Hf O O O O O O O Hf Hf Hf Hf O O O O Hf O O O Hf O O Hf O O O O O Hf O O O O O Hf O O O O Hf O Hf Hf Hf Hf O O O O O Hf Sc O Sc O Y Y O Sc Y Sc O O O Y O O O O O O", "tags": "11111001000011011001110101010110000100111000010100101100000111001011101122211121121121111122211112121112121211111212221211212212111211111211122111111111111111111111", "positions_angstrom": [[5.749, 8.489, 11.835], [3.612, 1.648, 12.439], [0.827, 5.54, 9.799], [5.037, 2.016, 14.492], [6.834, 1.866, 12.025], [4.228, 0.771, 6.065], [3.615, 0.023, 8.42], [6.648, 6.689, 9.882], [8.544, 1.323, 6.181], [1.654, 8.799, 6.686], [7.317, 7.693, 6.163], [6.32, 3.353, 6.218], [0.706, 7.531, 14.45], [6.808, 3.581, 10.05], [10.498, 6.438, 8.607], [6.34, 8.239, 10.327], [10.379, 5.222, 11.028], [3.289, 8.769, 6.516], [4.272, 9.977, 7.035], [5.588, 10.122, 11.842], [0.275, 2.39, 11.291], [9.776, 7.306, 13.795], [1.027, 1.058, 5.897], [5.577, 2.98, 9.231], [3.034, 5.487, 8.082], [7.228, 0.408, 9.836], [7.544, 6.204, 6.805], [1.903, 7.397, 13.311], [8.376, 9.32, 8.046], [3.55, 1.455, 14.047], [7.153, 3.498, 11.666], [3.107, 3.1, 7.192], [0.102, 6.146, 7.027], [7.594, 2.522, 5.633], [7.888, 10.376, 5.766], [7.602, 6.09, 10.966], [9.104, 5.886, 6.498], [1.35, 9.315, 8.227], [10.368, 3.87, 12.043], [9.769, 0.172, 9.992], [-0.238, 4.162, 13.662], [2.081, 4.222, 7.727], [1.308, 1.248, 7.502], [0.946, 4.78, 6.719], [2.177, 1.953, 5.119], [5.054, 1.648, 10.028], [8.712, 1.345, 7.826], [6.144, 0.822, 10.954], [7.343, 9.203, 6.766], [6.665, 4.953, 6.225], [6.251, 4.424, 12.588], [1.139, 9.95, 5.638], [4.119, 8.015, 14.759], [3.701, 5.526, 9.538], [8.544, 0.18, 8.95], [5.803, 9.532, 7.157], [6.145, 2.661, 7.696], [0.892, 7.412, 6.377], [7.179, 6.339, 8.384], [1.035, 6.212, 15.433], [1.282, 4.012, 9.144], [0.314, 0.765, 11.077], [2.012, 0.276, 8.614], [4.918, 3.121, 5.381], [2.349, 6.002, 10.341], [10.025, 1.533, 5.537], [1.736, 0.78, 10.112], [3.515, 7.21, 13.445], [4.198, 3.895, 9.618], [3.613, 2.255, 5.892], [5.053, 6.25, 9.782], [8.714, 3.672, 11.861], [2.111, 9.887, 21.669], [9.117, 8.216, 22.799], [0.378, 5.779, 21.191], [0.58, 6.435, 19.179], [9.136, 2.821, 20.609], [9.374, 2.786, 15.534], [9.127, 4.79, 21.696], [3.142, 9.39, 16.168], [5.418, 8.045, 19.001], [7.368, 6.971, 22.927], [7.606, 3.292, 14.658], [7.355, 1.547, 20.521], [5.615, 1.824, 22.373], [7.479, 8.222, 16.526], [7.087, 9.186, 19.032], [7.384, 6.559, 19.154], [0.391, 1.32, 16.44], [5.638, 1.909, 18.55], [3.858, 0.488, 22.206], [7.359, 0.488, 22.218], [5.615, 8.224, 22.792], [3.408, 4.136, 15.74], [2.123, 1.89, 18.692], [2.709, 7.542, 17.22], [3.926, 1.452, 20.448], [3.87, 9.41, 23.509], [9.319, 1.26, 14.256], [9.118, 1.82, 22.389], [1.897, 4.512, 14.325], [0.198, 0.554, 18.392], [3.872, 0.635, 18.527], [3.878, 5.783, 21.189], [3.837, 6.597, 19.357], [2.117, 1.824, 22.371], [8.819, 4.424, 17.077], [2.106, 7.317, 20.992], [7.42, 6.144, 17.038], [3.906, 3.929, 20.029], [0.276, 1.288, 20.369], [3.832, 9.256, 19.536], [2.126, 2.941, 20.557], [5.628, 4.796, 21.686], [9.108, 9.959, 17.769], [0.357, 0.486, 22.216], [5.608, 7.316, 20.987], [3.867, 6.969, 22.93], [0.267, 9.124, 19.402], [0.363, 9.406, 23.518], [4.983, 9.597, 17.304], [7.294, 2.948, 17.979], [7.357, 9.409, 23.518], [7.685, 1.576, 16.502], [2.127, 4.794, 21.688], [0.368, 6.965, 22.936], [7.342, 3.92, 19.874], [7.383, 5.78, 21.189], [9.366, 6.941, 17.406], [6.131, 4.396, 17.065], [0.99, 8.956, 15.215], [5.616, 9.889, 21.657], [7.176, 10.102, 17.1], [2.16, 2.319, 14.467], [0.268, 5.424, 17.295], [8.996, 8.185, 18.979], [5.614, 2.828, 20.654], [2.114, 8.219, 22.798], [9.18, 2.202, 18.604], [1.926, 4.482, 17.922], [0.364, 3.857, 20.211], [9.12, 7.313, 20.991], [9.111, 9.883, 21.672], [2.063, 8.123, 19.066], [6.198, 8.116, 15.0], [1.748, 4.105, 12.306], [7.071, 1.354, 14.3], [2.051, 9.926, 17.862], [2.706, 2.707, 11.018], [8.161, 6.099, 13.067], [6.753, 7.978, 12.988], [2.133, 2.651, 16.742], [3.858, 5.433, 17.534], [0.684, 0.356, 14.446], [6.621, 10.099, 15.078], [2.976, 10.454, 14.378], [3.471, 1.069, 16.606], [5.521, 4.248, 14.723], [5.493, 6.928, 17.278], [6.928, 6.115, 14.979], [0.591, 3.82, 15.92], [0.549, 0.024, 12.428], [4.294, 7.806, 12.123], [3.709, 5.621, 13.708]]}, "run_times": ["melt and quench of 2 cells with the learned potential PET-MAD, 64 runs (164 atoms): 2,066 to 5,312 s each on 4 vCPUs (AMD EPYC, Intel Xeon).", "r²SCAN relaxation, 128 runs (164 atoms): 88 to 698 s each on 16 vCPUs (AMD EPYC, Intel Xeon).", "HSE06 single point, 4 runs (164 atoms): 453 to 908 s each on 16 vCPUs (AMD EPYC, Intel Xeon)."]}